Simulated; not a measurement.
{"formula": "AuRhSe2", "space_group": "R-3m", "property": "relaxed structure and formation energy", "method": {"name": "r²SCAN", "program": "our DFT code", "known_error": "On compounds other than oxides and halides in our tests, it missed measured formation enthalpies by 0.06 eV per atom and volumes by 1.6% on average. Its competing phases and elements may have used any of our builds. Put on one zero, their energies agreed within 0.13 meV per atom in nine of ten, but about one magnetic run in fifty ended in another state."}, "notes": ["A learned potential took the relaxation's first steps, and DFT finished it. No distortion of lower symmetry was looked for, except any that an order of spins or orbitals brings, so the crystal may be unstable against one.", "The values with spin–orbit coupling rest on a further run, with no atom moved. All the others leave it out. In our tests on six compounds, our DFT code and VASP differed by 0.01 eV per atom on average in the coupling's effect on the formation energy.", "The hull is built from a list of measured and predicted phases of these elements, in the same method. Most of those were relaxed by a learned potential and then loosely by DFT, which in a few left the potential's cell as it was.", "In our tests the cohesive energies of 22 transition metals missed by 0.4 eV per atom on average, and a compound carries its elements' errors in proportion.", "The formation energy is relative to fcc Au, fcc Rh and trigonal Se.", "Our list of phases has no other structure of this formula, so none was compared.", "With spin–orbit coupling a gap in r²SCAN is usually too narrow, so it needn't be nearer the real one than the gap without."], "caution": "Some of these results are doubtful; see the notes after them.", "structure": {"cell": {"a": 3.721, "c": 21.993}, "sites": [["Au", "3a", 0, 0, 0], ["Rh", "3b", 0, 0, 0.5], ["Se", "6c", 0, 0, 0.11]], "relaxed_in": "r²SCAN", "before_relaxation": {"source": "a calculated one from the Alexandria database", "space_group": "R-3m", "cell": {"a": 3.769, "c": 22.11}, "sites": [["Au", "3a", 0, 0, 0], ["Rh", "3b", 0, 0, 0.5], ["Se", "6c", 0, 0, 0.1108]]}}, "values": {"formation_energy_eV_per_atom": -0.372, "energy_above_hull_meV_per_atom": 15, "cohesive_energy_eV_per_atom": 3.85, "band_gap_eV": 0.35, "gap_is_direct": false, "least_direct_gap_eV": 1.13, "density_g_per_cm3": 8.65, "volume_Å3_per_atom": 21.98, "magnetic_order": "none", "formation_energy_with_spin_orbit_eV_per_atom": -0.359, "band_gap_with_spin_orbit_eV": 0.17, "least_direct_gap_with_spin_orbit_eV": 1.09, "dimensions_of_bonding": 3, "is_polar": false, "nearest_neighbours_Å": {"Au–Se": 2.42, "Rh–Se": 2.48}, "neighbours": {"Au": "2 Se at 2.42 Å (180° apart)", "Rh": "6 Se at 2.48 Å [RhSe₆ octahedron, angles 83 to 97°]", "Se": "1 Au at 2.42 Å and 3 Rh at 2.48 Å"}, "shortest_distances_of_other_pairs_Å": {"Au–Au": 3.72, "Rh–Rh": 3.72}, "lowest_mixture_of_other_formulas": [{"formula": "RhSe2", "space_group": "Pnma", "share_of_atoms": 0.75, "formation_energy_eV_per_atom": -0.517, "structure_is_from": "the Materials Project"}, {"formula": "Au", "share_of_atoms": 0.25}], "energy_above_that_mixture_meV_per_atom": 15}, "notes_on_the_results": {"notes": ["With a gap as narrow as this crystal's, r²SCAN can put the wrong valley lowest, as it does in Ge.", "Through its 6 Se, Rh shares edges with 6 Rh. That count leaves out Au.", "No moments survive from a start with parallel spins.", "The band gap is indirect, from a point near k = (0.12, 0, 1.27) to a point near k = (0, 0.33, 0.85). The least direct gap lies at a point near k = (0, 0.28, 0.88). Here k is in the reciprocal axes of the conventional cell.", "In r²SCAN, a gap as narrow as this crystal's is often half the real one, or less."]}, "run_times": {"relaxation_and_ground_state": ["The learned potential PET-MAD, first guess at the structure, which DFT may not use (4 atoms): 14 s on 4 vCPUs (AMD EPYC).", "Our DFT code, r²SCAN single point, 3 runs (4 atoms): from 6 s (196 k-points) to 7 s (400 k-points) on 4 vCPUs (AMD EPYC), summing to 20 s.", "Our DFT code, r²SCAN relaxation (4 atoms, 256 k-points, 4 steps): 9 s on 4 vCPUs (AMD EPYC).", "Our DFT code, r²SCAN single point with band energies, 3 runs (4 atoms, 338 k-points): from 8 s (bands at 57 k-points) to 12 s (bands at 155 k-points) on 4 vCPUs (AMD EPYC), summing to 29 s.", "Our DFT code, r²SCAN+SOC single point with band energies (4 atoms, 196 k-points, bands at 12 k-points): 13 s on 4 vCPUs (AMD EPYC).", "Our DFT code, r²SCAN+SOC single point with band energies (4 atoms, 196 k-points, with a search for the band edges over many further k-points): 6 s on 16 vCPUs (AMD EPYC).", "Together these used 7.3 vCPU-minutes."]}}